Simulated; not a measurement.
{"formula": "Mg3NiRh2", "space_group": "Cmmm", "property": "Bader charges", "method": {"name": "r²SCAN, with Bader's analysis of the density", "program": "our DFT code", "known_error": "In our tests on over 100 crystals, our DFT code's and VASP's mean charges of an element differed by 0.01 e in the median, and by about 0.3 e at most, in perchlorates, where our DFT code's match a calculation with all the electrons."}, "notes": ["A Bader charge is not an oxidation state: in a salt it's usually smaller, and in an alloy it also counts how the atoms share the space.", "Our own script averages the atoms' charges, and gives any maximum of the density on a bond between two like atoms of a non-metal or metalloid to those atoms.", "Electrons between the atoms, as in an electride, count as an atom's unless the density has a maximum there."], "caution": "The crystal's structure or ground state is in some doubt; see the notes after the results.", "values": {"mean_charges_e": {"Mg": 1.58, "Ni": -1.15, "Rh": -1.79}, "mean_basin_volumes_Å3": {"Mg": 5.2, "Ni": 20.3, "Rh": 25.3}}, "structure": {"cell": {"a": 4.302, "b": 12.926, "c": 3.115}, "sites": [["Mg", "2a", 0, 0, 0], ["Mg", "4i", 0, 0.3328, 0], ["Ni", "2c", 0.5, 0, 0.5], ["Rh", "4j", 0, 0.1629, 0.5]], "relaxed_in": "r²SCAN", "starting_structure": "a calculated one from the Alexandria database"}, "ground_state": {"method": "r²SCAN", "program": "our DFT code", "energy_above_hull_meV_per_atom": 15, "magnetic_order": "antiferromagnetic", "kind_of_order_is_decided_in_this_method": false}, "notes_on_the_results": {"notes": ["The remaining notes are on the crystal's structure and ground state.", "The magnetic order is undecided, since the lowest states are too close to rank with confidence. DFT often gives a metal weak moments that the real one lacks, so this one's may not be real."]}, "run_times": {"this_property": ["Our DFT code, r²SCAN single point with Bader charges (12 atoms, 480 k-points, spin-polarised): 33 s on 16 vCPUs (AMD EPYC)."]}}